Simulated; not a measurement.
{"formula": "SrCa(OH)2Cl2", "space_group": "P3m1", "property": "effective masses", "method": {"name": "r²SCAN without spin–orbit coupling or phonons, as the bare bands' conductivity masses, averaged over each edge's carriers at 300 K", "program": "The DFT code and BoltzTraP2 26.3.1", "known_error": "We have no test on bands as narrow as its holes', whose masses depend strongly on the functional, and whose real carriers often hop as small polarons, while in our tests the electrons' masses of 12 semiconductors were 8% off HSE06's."}, "notes": ["A carrier's mass is the harmonic mean over directions.", "The distance to the next band is the least at one k-point, among the states within 0.1 eV of the edge.", "The remaining notes are on the crystal's structure and ground state.", "The gap in r²SCAN is typically 20 to 30% too narrow, by our tests."], "structure": {"cell": {"a": 4.013, "c": 9.857}, "sites": [["Sr", "1a", 0, 0, 0], ["Ca", "1b", "1/3", "2/3", 0.4997], ["O", "1c", "2/3", "1/3", 0.4401], ["O", "1c", "2/3", "1/3", 0.9263], ["H", "1c", "2/3", "1/3", 0.3421], ["H", "1c", "2/3", "1/3", 0.8283], ["Cl", "1a", 0, 0, 0.6783], ["Cl", "1b", "1/3", "2/3", 0.1946]], "relaxed_in": "r²SCAN", "starting_structure": "a calculated one from the Open Quantum Materials Database"}, "values": {"electron_mass_mₑ": 0.43, "electron_density_of_states_mass_mₑ": 0.42, "effective_density_of_conduction_states_at_300_K_per_cm3": 6.9e+18, "conduction_bottom_at": "Γ", "distance_to_the_next_conduction_band_eV": 0.82, "hole_mass_mₑ": 6.3, "hole_masses_by_direction_mₑ": {"in the ab plane": 6.9, "along c": 5.3}, "hole_density_of_states_mass_mₑ": 9.9, "effective_density_of_valence_states_at_300_K_per_cm3": 7.9e+20, "valence_top_at": "Γ", "distance_to_the_next_valence_band_eV": 0.0}, "ground_state": {"method": "r²SCAN", "program": "dft", "energy_above_hull_meV_per_atom": 13, "magnetic_order": "none"}, "notes_on_the_results": {"notes": ["Two bands meet at the valence top, to within 5 meV."]}, "run_times": {"this_property": ["r²SCAN single point with band energies, 3 runs (8 atoms, 72 k-points): from 6 s (bands at 36 k-points) to 16 s (bands at 155 k-points) on 4 vCPUs (Intel Xeon), summing to 34 s.", "r²SCAN single point with band energies, 2 runs (8 atoms, 72 k-points, bands at 320 k-points): 8 to 11 s each on 16 vCPUs (Intel Xeon).", "BoltzTraP2, band interpolation and Boltzmann transport (8 atoms, 5 bands, 229 irreducible k-points): 10 s on 4 vCPUs (Intel Xeon).", "Together these used 8.0 vCPU-minutes."]}}